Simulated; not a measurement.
{"formula": "CoSb3", "space_group": "Im-3", "property": "the elastic constants, and the bulk, shear and Young's moduli", "method": {"name": "small strains, starting from the crystal as relaxed in vdW-DF2", "program": "VASP 6.6.1", "run_in": "vdW-DF2", "as_run": ["VASP strained the relaxed crystal, in vdW-DF2."], "in_general": "The cell is strained slightly along each independent direction, its atoms are relaxed, and the elastic constants are read from the stresses, in the ground state's own method and magnetic order. The moduli are Hill's means for a dense polycrystal at 0 K. They say how a perfect crystal gives at first, and nothing of when it yields or breaks. Our DFT code, VASP or ABINIT gives the forces and stresses, and our own scripts fit the constants to them. Outside our DFT code they also relax the atoms, and they correct VASP's stress for its cutoff."}, "notes": ["VASP strained the relaxed crystal, in vdW-DF2."], "values": {"bulk_modulus_in_GPa": 60, "shear_modulus_in_GPa": 44, "Young's_modulus_in_GPa": 107}, "structure": {"cell": {"a": 9.467}, "sites": [["Co", "8c", 0.25, 0.25, 0.25], ["Sb", "24g", 0, 0.1575, 0.3338]], "relaxed_in": "vdW-DF2", "starting_structure": "a measured one from the Crystallography Open Database"}, "notes_on_the_results": {"notes": ["Elastic constants in GPa (atoms relaxed under strains of about 2%): C₁₁ = 131, C₁₂ = 24.3, C₄₄ = 38.9.", "A polycrystal, by Hill's mean: bulk modulus 60.0 GPa, shear modulus 44.3 GPa, Young's modulus 107 GPa, Poisson's ratio 0.20."]}, "run_times": {"this_calculation": ["The learned potential PET-OMat, finite-difference Hessian to precondition DFT's relaxation, 2 runs (16 atoms): 11 to 12 s each on 4 vCPUs (AMD EPYC).", "VASP, vdW-DF2 relaxation in a fixed cell for the elastic constants, 2 runs (16 atoms, 7×7×7 k-mesh): 40 min (3 steps) and 54 min (4 steps) on 32 vCPUs (AMD EPYC).", "Together these used 50 vCPU-hours."]}}